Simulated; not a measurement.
{"formula": "V6C3N", "space_group": "R3", "property": "electric field gradients and quadrupole couplings", "method": {"name": "r²SCAN", "program": "dft", "known_error": "In our tests on 74 crystals, 83 quadrupole couplings of various elements lay typically 10% from the measured ones, and within 25% four times in five, though small ones can be far off."}, "notes": ["The gradients are for atoms at rest. Vzz is the tensor's principal value of largest size. A coupling is the size of eQVzz/h, for the isotope's tabulated quadrupole moment Q (Stone, IAEA, INDC(NDS)-0833, 2021). A site's number counts its element's sites in the structure's order."], "caution": "Some of these results are doubtful; see the notes after them.", "values": {"sites": {"V1": {"Vzz_1e21_V_per_m2": -4.36, "asymmetry": 0.99, "isotope": "51V", "quadrupole_coupling_size_MHz": 5.48, "highest_NQR_line_MHz": 1.05}, "V2": {"Vzz_1e21_V_per_m2": 3.72, "asymmetry": 0.86, "Vzz_axis": "at 81° to its shortest bond (to N)", "isotope": "51V", "quadrupole_coupling_size_MHz": 4.68, "highest_NQR_line_MHz": 0.924}, "C1": {"Vzz_1e21_V_per_m2": 0.28, "asymmetry": 0.0}, "C2": {"Vzz_1e21_V_per_m2": 0.47, "asymmetry": 0.0}, "C3": {"Vzz_1e21_V_per_m2": 0.45, "asymmetry": 0.0}, "N": {"Vzz_1e21_V_per_m2": 0.48, "asymmetry": 0.0, "isotope": "14N", "quadrupole_coupling_size_MHz": 0.236, "highest_NQR_line_MHz": 0.177}}}, "structure": {"cell": {"a": 5.024, "c": 13.797}, "sites": [["V", "9b", 0.0013, 0.6814, 0], ["V", "9b", 0.0044, 0.3246, 0.4999], ["C", "3a", 0, 0, 0.0945], ["C", "3a", 0, 0, 0.4068], ["C", "3a", 0, 0, 0.5928], ["N", "3a", 0, 0, 0.9066]], "relaxed_in": "r²SCAN", "starting_structure": "a calculated one from the Alexandria database"}, "ground_state": {"method": "r²SCAN", "program": "dft", "energy_above_hull_meV_per_atom": 62, "magnetic_order": "none"}, "notes_on_the_results": {"notes": ["By Löwdin's projections, V1's d orbitals hold 3.87 electrons, and dxy + dx²−y² − (dxz + dyz)/2 − dz² is 0.00, with z along the axis of Vzz; V2's d orbitals hold 3.87 electrons, and dxy + dx²−y² − (dxz + dyz)/2 − dz² is −0.13, with z along the axis of Vzz. These counts move charge from anions to cations, so they compare only between sites with like neighbours, and to about 0.03 electron. A positive imbalance makes Vzz more positive, but uneven p orbitals, which aren't counted, often outweigh it.", "At C1, C2, C3 and N, a coarser mesh of k-points may change the gradient by up to a quarter, or by 0.04 × 10²¹ V/m² where it is small.", "Where the asymmetry is near 1, Vzz's sign and axis say little."]}, "run_times": {"this_property": ["r²SCAN single point with electric field gradients, 2 runs (10 atoms): 19 s (2,000 k-points) and 43 s (16×16×16 k-mesh) on 16 vCPUs (AMD EPYC).", "r²SCAN single point (10 atoms, 10×10×10 k-mesh): 16 s on 16 vCPUs (AMD EPYC).", "Together these used 21 vCPU-minutes."]}}